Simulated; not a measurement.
{"property": "XPS core-level shifts at a defect", "host": "bixbyite In₂O₃", "formula": "In2O3", "space_group": "Ia-3", "defect": "Hf on a site of In", "symbol": "Hf_In(+1)", "charge": 1, "series": ["Core-level shifts of the host's atoms around a guest on a site of In in bixbyite In₂O₃"], "method": "Every value is calculated by DFT, and not measured, in the plane-wave PAW program VASP 6.6.1. The cell has 160 sites, on a lattice from r²SCAN in our DFT code, with one mean-value k-point, a cutoff of 410 eV and the PAW files Hf_sv_GW, In_d and O. The start is the lowest state of this charge in an earlier search of many sites, shapes and spins, in r²SCAN and HSE06. Its relaxation is in the meta-GGA r²SCAN, as a closed shell. That state's bonds, charges and core levels are used to choose at most three atoms, within 5.5 Å of the defect. On that structure, r²SCAN, the screened hybrid HSE06 and the GGA PBEsol give each one's binding energy as the difference of two total energies (ΔSCF), without and with a whole core hole. Its electron leaves the cell, the valence electrons relax, and the atoms and the other core electrons are held. The hole has no spin, and there is no spin–orbit coupling. Such an energy holds a constant of the PAW file, so only its shift is given, from a reference in the same supercell. Our own code aligns each cell with the perfect one by its far atoms' core levels, and takes out the potential of a charged defect's images, as Kumagai and Oba's point charges (Phys. Rev. B 89, 195205) in the crystal's calculated static permittivity. Bader charges are from critic2, with the smooth valence density summed in the whole density's basins, so they can differ from all-electron ones. The warm-ups start from neutral atoms' density, which in a charged cell draws a harmless warning from VASP's mixer (BRMIX).", "definitions": "A positive shift is to a higher binding energy. It's that between two peaks of one sample, with one Fermi level, in the limit of few defects. A defect that moves the Fermi level also moves all the peaks together, which isn't counted. A charged defect's own potential is counted, with no screening by free carriers or by a nearby defect of the other sign. The initial-state part is from the Kohn–Sham core level in the ground state, and the screening part is the rest, which is negative where the electrons screen the hole better than at the reference. The final state is the one that an SCF with a closed shell reached, and there are no satellites, widths or intensities. Few atoms lie beside a dilute defect, so a shift doesn't show that its peak could be seen. A small v is a vacancy.", "lab_check": "This method missed its lab check, whose mark was a mean miss of 25%. On 36 shifts of a host's atom with one or two known bonds changed, r²SCAN's mean miss was 0.63 eV, or 56% of the measured shifts' mean size (59% in HSE06 and 52% in PBEsol). Of the 34 that were measured at 0.3 eV or more, it gave 33 the right sign and 1 almost no shift, but it gave the smaller shift of Si–H in silicon the wrong sign. All are lines of O, C, Si, Ge or As, so no metal's line was checked, and none was measured at a lone defect in a bulk crystal. They are of the same bond at a surface, at an interface or in a film, where its strain, screening and charge differ. Our shift was too large in 13 of the 14 where our defect was charged (mostly O–H), and too small in 15 of the 22 where it was neutral. On 6 shifts between two forms of a guest, mostly in heavily doped or implanted samples, r²SCAN's mean miss was 2.55 eV (89%), with every sign right. Most of that miss is from two shifts in SiO₂ between forms of opposite charge, which it made about 2.5 times too large.", "known_error": "In our tests in r²SCAN, a cell about twice as large moved 35 shifts at 16 charged defects by a mean 0.02 eV (1.5% of their mean size) and at most 0.08, and 12 shifts at 6 neutral ones by a mean 0.04 eV (6%) and at most 0.15, at a deep defect in silicon. A cutoff of 600 eV with harder PAW files for the light elements moved 20 shifts by a mean 0.01 eV (0.7%). Like atoms' core levels in the perfect cells differ by up to 0.04 eV, and mostly by under 0.01, so a shift of under 0.1 eV means little. Searching 61 defects again, with three times the random moves, found a lower state at 7 of their 183 stable charges (4%).", "notes": ["Hf's own line isn't given, as this defect is the reference for Hf's other forms in this crystal."], "lines": [{"line": "O 1s", "atom": "O4", "which": "the O whose bonds the defect changes most, or one of several such, which is on or near a site of its own, 2.1 Å from the nearest part of the defect", "neighbours_in_r²SCAN": "1 Hf at 2.08 Å and 3 In at 2.19 to 2.30 Å", "Bader_charge_in_r²SCAN_e": -1.31, "against": "the line of O in the perfect crystal", "shift_eV": {"r²SCAN": 0.62, "HSE06": 0.62, "PBEsol": 0.58}, "agreement_between_methods": "The three methods agree on the sign. They span 0.04 eV, or 7% of their mean size.", "parts_in_r²SCAN_eV": {"initial_state": 0.52, "screening": 0.1}, "alignment_and_images_included_in_r²SCAN_eV": 0.28, "reference_sites_in_r²SCAN": [{"neighbours": "4 In at 2.13 to 2.23 Å", "Bader_charge_e": -1.29}]}, {"line": "In 3d", "atom": "In8", "which": "of the In at and around the defect, the one with the largest initial-state shift, which is on or near a site of its own, 3.4 Å from the nearest part of the defect", "neighbours_in_r²SCAN": "6 O at 2.17 to 2.24 Å", "Bader_charge_in_r²SCAN_e": 1.94, "against": "the line of In on the same kind of site in the perfect crystal", "shift_eV": {"r²SCAN": 0.45, "HSE06": 0.46, "PBEsol": 0.43}, "shift_from_the_mean_line_of_all_its_sites_eV": {"r²SCAN": 0.41, "HSE06": 0.41, "PBEsol": 0.39}, "agreement_between_methods": "The three methods agree on the sign. They span 0.03 eV, or 7% of their mean size.", "parts_in_r²SCAN_eV": {"initial_state": 0.45, "screening": 0.0}, "alignment_and_images_included_in_r²SCAN_eV": 0.27, "reference_sites_in_r²SCAN": [{"is_this_atom's": true, "share": 0.25, "neighbours": "6 O at 2.18 Å", "Bader_charge_e": 1.94, "shift_from_the_mean_eV": -0.04}, {"share": 0.75, "neighbours": "6 O at 2.13 to 2.23 Å", "Bader_charge_e": 1.93, "shift_from_the_mean_eV": 0.01}]}], "structure_in_r²SCAN": {"shape": "One Hf lies on a 6-fold site of In, with 6 O at 2.06 to 2.17 Å. The site of In that holds Hf is of kind 2 of 2, which has 6 O at 2.13 to 2.23 Å in the perfect crystal.", "largest_force_eV_per_Å": 0.03, "triplet_above_the_closed_shell_at_this_structure_and_k_point_eV": 2.36, "nearest_and_most_shifted_atoms": {"columns": "atom, x, y and z (Å from the defect's middle), Bader charge (e), and initial-state shift (eV; In 3d and O 1s) from its own site in the perfect crystal, or for one of the defect's own atoms from its reference", "rows": ["Hf1 0.000 0.000 0.000 +2.62 –", "O2 1.065 -1.505 -0.912 -1.32 +0.43", "O3 -1.065 -1.506 0.911 -1.32 +0.43", "O4 1.494 0.693 1.273 -1.31 +0.52", "O5 -1.494 0.694 -1.273 -1.31 +0.52", "O6 -1.163 1.187 1.400 -1.32 +0.42", "O7 1.163 1.187 -1.400 -1.32 +0.42", "In8 -2.551 2.202 0.009 +1.94 +0.45", "In9 2.551 2.202 -0.009 +1.94 +0.45", "In10 0.334 2.207 2.556 +1.93 +0.41", "In11 -0.334 2.207 -2.556 +1.93 +0.41", "In12 -2.561 -0.352 2.207 +1.93 +0.40", "In13 2.561 -0.352 -2.208 +1.93 +0.40", "O14 -1.113 3.501 -0.969 -1.28 +0.38", "O15 1.113 3.501 0.969 -1.28 +0.38", "In16 -2.545 -2.897 -0.006 +1.94 +0.32"]}, "primitive_cell_Å": ["5.0785 5.0785 5.0785", "5.0785 -5.0785 -5.0785", "-5.0785 5.0785 -5.0785"], "supercell_matrix": [[-1, 1, 0], [-1, -1, -2], [-1, -2, -1]], "nearest_image_Å": 14.4}, "run_times": ["r²SCAN relaxation in VASP, with core levels and a triplet's single point (160 atoms): 981 s on 16 vCPUs (Intel Xeon).", "r²SCAN relaxation of the perfect cell in VASP, with core levels and Bader charges (160 atoms): 545 s on 16 vCPUs (AMD EPYC).", "r²SCAN single point in VASP, and its Bader charges in critic2, 2 runs (160 atoms): 649 to 965 s each on 16 vCPUs (AMD EPYC).", "r²SCAN single points without a core hole and with each, in VASP, from a semilocal warm-up, 3 runs (160 atoms): 1,095 to 2,514 s each on 16 vCPUs (AMD EPYC, Intel Xeon).", "HSE06 single point without a core hole, in VASP, from a semilocal warm-up, 2 runs (160 atoms): 1,614 to 2,681 s each on 16 vCPUs (AMD EPYC, Intel Xeon).", "HSE06 single point with a core hole, in VASP, from a semilocal warm-up, 5 runs (160 atoms): 1,408 to 2,764 s each on 16 vCPUs (AMD EPYC, Intel Xeon).", "PBEsol single points without a core hole and with each, in VASP, from a semilocal warm-up, 3 runs (160 atoms): 446 to 1,126 s each on 16 vCPUs (AMD EPYC).", "PBEsol single point without a core hole, in VASP, from a semilocal warm-up (160 atoms): 215 s on 16 vCPUs (AMD EPYC)."]}